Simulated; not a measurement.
{"film": "amorphous InGaZnO₄", "defect": "an oxygen vacancy", "method": "Plane-wave PAW DFT in VASP 6.6.1, with the potentials In_d, Ga_d_GW, Zn, O and H, at 450 eV, in a periodic amorphous cell of about 72 metal atoms, made self-consistent at the one k-point (¼, ¼, ¼). Each run begins with a rough one in PBEsol, which in a charged cell gives a BRMIX warning, as it starts from neutral atoms. Every run is a single point at a structure that r²SCAN relaxed in our DFT code, in a cell that a learned potential had quenched. A defect's structure is a minimum from a search about one site. It needn't be the lowest there, nor its charge the stable one. The cell has one defect for about 100 O, and a uniform background cancels any charge. Its O are matched to the perfect film's by the least movement, which also names any vacant site, and a distance from the defect is from the nearest of that site and its H. The O K edge is the absorption of X-rays by one O's 1s electron, in the dipole approximation, as the mean of three polarisations. The cell is made self-consistent, without spin, with a whole 1s electron or half of one taken from that O and from the cell, in the meta-GGA r²SCAN or LAK. With that density held, the empty levels are found at four special k-points. A line's energy is its level, plus the cost in total energy of the whole hole in the same functional, plus one constant for each method, which puts crystalline ZnO's highest peak at 537.6 eV, the median of seven published spectra, which span 1.1 eV. Lines are Gaussians, 1 eV wide at half height, and there are no vibrations or excitations of a second electron. Everything is for 528 to 548 eV. The edge is where the cross-section first reaches 0.25 Mb, the mean energy is weighted by it, and a peak is a maximum that stands out by 3% of the highest. An initial-state shift is the depth of r²SCAN's 1s level with no hole, less the mean in the perfect cell. For that, the levels of the half of the atoms that lie furthest from the defect are aligned with the perfect cell's. The O is the hydroxyl's, or at a vacancy the one within 4 Å whose level the vacancy changes most, up or down. It's compared with the O at the same site of the perfect film. A film's spectrum would be the mean over all its O. The initial-state shifts aren't corrected for the charged defect's periodic images or background. In, Ga and Zn count as bonded to O within 2.65, 2.35 and 2.5 Å, and to H within 2.45, 2.2 and 2.25, and H to O within 1.3.", "film's_making": "The film is modelled by 8 cubic, periodic and stoichiometric cells of 168 atoms, with no surface and no hydrogen of their own. A learned potential cooled each from a melt, at 10 K/ps from 1,900 to 700 K, at no pressure. r²SCAN relaxed the cells to zero pressure, though a cube keeps a shear stress of about 1 GPa, and aged them: it put a vacancy (neutral, and +2) or a proton at each O, or a hydride beside each metal atom, relaxed, undid that and relaxed again, and kept any form that was over 0.04 eV lower with no O–O or metal–metal bond. A wider search can still find lower ones. A sputtered or ALD film isn't made so, and its structure may differ.", "known_errors": "At three sites in r²SCAN with a whole hole, a 3×3×3 mesh in place of the four k-points changed the cross-section by 1% on average, and moved the edge and peaks by at most 0.1 eV, though a faint peak can come or go. No larger cell was tried, and no second code has repeated a spectrum.", "lab_check": "Six measured peaks of crystalline β-Ga₂O₃, In₂O₃ and Mg(OH)₂ were compared with our nearest ones. On the scale that we had fixed beforehand, from the highest peaks of ZnO and MgO, r²SCAN's with a whole hole were 1.0 eV off on average, or 30% of the peaks' spacing, which misses our bar of 15%. That matched different peaks of MgO, so after seeing the spectra we set the scale here on ZnO alone. On it the miss is 0.5 eV (15%) with a whole hole in either functional, which is no fresh test. Half a hole does as well on the oxides, but gives no separate first peak in the hydroxide. The heights weren't checked, and we found no measured spectrum of a film like these or of a defect.", "series": "O K edges: oxygen vacancies in amorphous InGaZnO₄", "cell": {"name": "cell 6, site 132", "atoms_with_no_defect": "In24 Ga24 Zn24 O96", "side_Å": 12.75, "film's_density_g/cm³": 5.84}, "charge": "+2", "metals_about_the_vacant_site_in_the_perfect_film": "GaZn3", "atoms_within_4_Å_of_the_defect_or_described_below,_by_their_numbers_in_this_cell,_xyz_in_Å": "the vacant site: 0.00 0.00 0.00; Zn 71: -2.00 -0.74 -0.02; Zn 63: 0.08 0.66 -2.54; Zn 55: 1.66 -1.81 1.06; O 75: -2.37 1.31 0.22; Ga 45: -1.18 2.36 1.27; O 132: -0.14 -1.14 -2.69; O 112: -1.18 1.00 2.56; O 86: 1.66 1.36 2.17; O 134: -1.54 -2.52 -0.90; O 98: 0.67 -1.49 2.66; O 93: 1.44 -2.78 -0.67; O 150: 0.06 3.25 0.30; O 117: -1.54 1.80 -2.29; O 81: 1.25 2.18 -2.18; O 137: 3.28 -0.62 0.78; In 19: -1.44 -1.17 2.91; Ga 34: 3.13 1.24 1.11; O 72: -2.90 -1.60 1.48; Ga 41: -3.14 1.32 -1.52; O 125: -3.46 -0.50 -1.35; Zn 70: 2.90 0.98 -2.23; In 20: 1.67 -2.08 -2.81; O 76: 3.34 1.95 -0.59; Ga 39: -0.11 -3.89 -0.50", "about_this_form": ["A wider search in r²SCAN has since found a lower form at this site and charge."], "O": "atom 75", "is": "the most changed O within 4 Å", "neighbours_(and_how_many_O_each_metal_has)": "Ga at 1.90 Å (4 O), Ga at 1.90 Å (4 O), Zn at 2.09 Å (4 O), Zn at 2.20 Å (5 O)", "from_the_defect_Å": 2.72, "in_the_perfect_film": "Ga at 1.85 Å (4 O), Zn at 1.95 Å (5 O), Ga at 2.00 Å (5 O)", "moved_from_there_Å": 0.51, "initial-state_shift_in_r²SCAN_eV": 0.3, "of_which_the_change_from_the_perfect_film_eV": 0.84, "absorption_in_the_perfect_film": {"cross-section_in_Mb_at_every_0.5_eV_from_528_eV": {"r²SCAN, whole hole": "0.00 0.00 0.00 0.00 0.00 0.02 0.05 0.12 0.25 0.43 0.61 0.66 0.75 0.88 0.89 0.80 0.75 0.73 0.72 0.75 0.85 0.96 0.97 0.83 0.65 0.52 0.42 0.38 0.38 0.43 0.45 0.45 0.41 0.37 0.35 0.34 0.34 0.36 0.37 0.39 0.39", "r²SCAN, half a hole": "0.00 0.00 0.00 0.00 0.01 0.04 0.08 0.15 0.26 0.41 0.48 0.55 0.72 0.85 0.89 0.86 0.82 0.77 0.78 0.83 0.93 1.10 1.21 1.12 0.92 0.73 0.59 0.50 0.52 0.56 0.56 0.53 0.49 0.45 0.43 0.42 0.42 0.42 0.43 0.44 0.44", "LAK, whole hole": "0.00 0.00 0.00 0.00 0.00 0.02 0.05 0.13 0.27 0.45 0.61 0.65 0.73 0.86 0.87 0.79 0.74 0.72 0.69 0.70 0.79 0.91 0.92 0.78 0.62 0.50 0.42 0.37 0.37 0.42 0.45 0.45 0.40 0.37 0.36 0.34 0.33 0.35 0.36 0.38 0.37"}, "peaks_in_eV_(and_Mb)": {"r²SCAN, whole hole": "534.7 (0.91), 538.7 (0.98), 543.1 (0.46)", "r²SCAN, half a hole": "534.9 (0.89), 539.0 (1.21), 542.9 (0.56)", "LAK, whole hole": "534.7 (0.88), 538.7 (0.93), 543.1 (0.46)"}, "edge_eV": {"r²SCAN, whole hole": 532.0, "r²SCAN, half a hole": 531.95, "LAK, whole hole": 531.95}, "mean_energy_eV": {"r²SCAN, whole hole": 538.81, "r²SCAN, half a hole": 539.15, "LAK, whole hole": 538.79}}, "absorption_with_the_defect": {"cross-section_in_Mb_at_every_0.5_eV_from_528_eV": {"r²SCAN, whole hole": "0.00 0.00 0.00 0.00 0.00 0.01 0.07 0.16 0.31 0.48 0.56 0.60 0.65 0.77 0.93 0.96 0.83 0.73 0.73 0.77 0.85 0.90 0.78 0.61 0.55 0.56 0.55 0.52 0.49 0.52 0.57 0.56 0.53 0.46 0.40 0.36 0.36 0.33 0.33 0.33 0.34", "r²SCAN, half a hole": "0.00 0.00 0.00 0.00 0.01 0.04 0.10 0.24 0.38 0.46 0.49 0.50 0.60 0.80 0.95 0.95 0.87 0.84 0.81 0.87 1.02 1.07 0.90 0.74 0.72 0.73 0.72 0.66 0.64 0.68 0.71 0.71 0.65 0.55 0.47 0.45 0.43 0.41 0.40 0.41 0.40", "LAK, whole hole": "0.00 0.00 0.00 0.00 0.00 0.04 0.12 0.21 0.34 0.46 0.52 0.57 0.65 0.78 0.90 0.90 0.77 0.69 0.70 0.73 0.80 0.86 0.75 0.58 0.52 0.54 0.55 0.52 0.49 0.52 0.56 0.54 0.50 0.44 0.38 0.36 0.35 0.32 0.32 0.32 0.33"}, "peaks_in_eV_(and_Mb)": {"r²SCAN, whole hole": "535.3 (0.97), 538.4 (0.90), 543.1 (0.57)", "r²SCAN, half a hole": "535.2 (0.97), 538.3 (1.08), 543.3 (0.71)", "LAK, whole hole": "535.3 (0.92), 538.4 (0.86), 540.8 (0.55), 543.0 (0.56)"}, "edge_eV": {"r²SCAN, whole hole": 531.82, "r²SCAN, half a hole": 531.54, "LAK, whole hole": 531.68}, "mean_energy_eV": {"r²SCAN, whole hole": 538.92, "r²SCAN, half a hole": 539.23, "LAK, whole hole": 538.87}}, "change_from_the_perfect_film_eV": {"edge": {"r²SCAN, whole hole": -0.18, "r²SCAN, half a hole": -0.41, "LAK, whole hole": -0.27}, "mean energy": {"r²SCAN, whole hole": 0.11, "r²SCAN, half a hole": 0.07, "LAK, whole hole": 0.08}}, "run_times": ["r²SCAN ground state, with core levels and field gradients, in VASP, 2 runs (167 to 168 atoms): 497 to 933 s each on 16 vCPUs (AMD EPYC, Intel Xeon).", "r²SCAN single point with a core hole, and its absorption at that density, in VASP, 2 runs (167 to 168 atoms): 1,799 to 1,816 s each on 16 vCPUs (AMD EPYC).", "r²SCAN single point with half a core hole, and its absorption at that density, in VASP, 2 runs (167 to 168 atoms): 1,378 to 2,178 s each on 16 vCPUs (AMD EPYC, Intel Xeon).", "LAK single point with a core hole, and its absorption at that density, in VASP, 2 runs (167 to 168 atoms): 2,202 to 4,099 s each on 16 vCPUs (AMD EPYC).", "LAK ground state, with core levels and field gradients, in VASP, 2 runs (167 to 168 atoms): 609 to 847 s each on 16 vCPUs (AMD EPYC)."]}